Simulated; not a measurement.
{"formula": "Pd13Tl9", "space_group": "P-3m1", "property": "electric field gradients and quadrupole couplings", "method": {"name": "r²SCAN", "program": "dft", "known_error": "In our tests on 74 crystals, 83 quadrupole couplings of various elements lay typically 10% from the measured ones, and within 25% four times in five, though small ones can be far off."}, "notes": ["Spin–orbit coupling is left out, which can move the gradients at and beside Tl. In our tests it moved some heavy elements' by next to nothing, and Bi's in Bi₂Se₃ by over half."], "caution": "Some of these results are doubtful; see the notes after them.", "values": {"sites": null}, "structure": {"cell": {"a": 9.062, "c": 5.71}, "sites": [["Pd", "1a", 0, 0, 0], ["Pd", "3e", 0.5, 0, 0], ["Pd", "3f", 0.5, 0, 0.5], ["Pd", "6i", 0.1591, 0.8409, 0.2468], ["Tl", "1b", 0, 0, 0.5], ["Tl", "2d", "1/3", "2/3", 0.2518], ["Tl", "6i", 0.193, 0.807, 0.7538]], "relaxed_in": "r²SCAN", "starting_structure": "a measured one from the Crystallography Open Database"}, "ground_state": {"method": "r²SCAN", "program": "dft", "energy_above_hull_meV_per_atom": 21, "magnetic_order": "none"}, "notes_on_the_results": {"notes": ["The gradients are for atoms at rest. Vzz is the tensor's principal value of largest size, in 10²¹ V/m², and η its asymmetry. C_Q is the size of eQVzz/h, for ¹⁰⁵Pd, which has spin 5/2 and Q = +660 mb (Stone, IAEA, INDC(NDS)-0833, 2021). A site's number counts its element's sites in the structure's order. None is given as a value, since a gradient at Pd didn't settle.", "The gradient at Pd1 didn't settle, since its Vzz of about +0.68 changes by 0.38 on a coarser mesh of k-points.", "At Pd2, Vzz = +6.36 at 54° to its shortest bond (to Tl) and η = 0.76, so ¹⁰⁵Pd has C_Q = 101 MHz and its highest NQR line at 27.9 MHz.", "At Pd3, Vzz = +6.65 at 54° to its shortest bond (to Tl) and η = 0.59, so ¹⁰⁵Pd has C_Q = 106 MHz and its highest NQR line at 30.0 MHz.", "At Pd4, Vzz = +3.59 at 67° to its shortest bond (to Tl) and η = 0.42, so ¹⁰⁵Pd has C_Q = 57.3 MHz and its highest NQR line at 16.6 MHz.", "By Löwdin's projections, Pd2's d orbitals hold 9.39 electrons, and dxy + dx²−y² − (dxz + dyz)/2 − dz² is 0.00, with z along the axis of Vzz; Pd3's d orbitals hold 9.39 electrons, and dxy + dx²−y² − (dxz + dyz)/2 − dz² is 0.00, with z along the axis of Vzz; Pd4's d orbitals hold 9.41 electrons, and dxy + dx²−y² − (dxz + dyz)/2 − dz² is −0.01, with z along the axis of Vzz. These counts move charge from anions to cations, so they compare only between sites with like neighbours, and to about 0.03 electron. A positive imbalance makes Vzz more positive, but uneven p orbitals, which aren't counted, often outweigh it.", "Vzz at other sites: Tl1 −28.3, Tl2 +47.0, Tl3 −32.2.", "At another element's site that isn't called unsure, a coarser mesh of k-points may change the gradient by up to a quarter, or by 0.04 × 10²¹ V/m² where it is small."]}, "run_times": {"this_property": ["r²SCAN single point with electric field gradients, 2 runs (22 atoms): 15 s (243 k-points) and 33 s (528 k-points) on 16 vCPUs (AMD EPYC).", "r²SCAN single point (22 atoms, 243 k-points): 24 s on 16 vCPUs (AMD EPYC).", "Together these used 19 vCPU-minutes."]}}